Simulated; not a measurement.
{"formula": "Gd3Bi2O8", "space_group": "Cm", "property": "altermagnetism and spin splitting", "method": {"name": "r²SCAN", "program": "dft", "known_error": "Its classing of a given order agreed with a second analysis for all 137 antiferromagnets in our tests, so it is as sure as the calculated order and structure."}, "notes": ["The values leave out spin–orbit coupling.", "The remaining notes are on the crystal's structure and ground state.", "The ground state's band edges weren't searched for again with spin–orbit coupling, so its gap with that may be too wide. The ground state's two gaps alone don't show whether spin–orbit coupling has inverted the bands.", "r²SCAN can choose the wrong magnetic order, or give one to a crystal that really has none."], "caution": "The crystal's structure or ground state is in some doubt; see the notes after the results.", "values": {"is_altermagnet": false, "largest_spin_moment_within_a_sphere_μB": 6.87}, "structure": {"cell": {"a": 13.106, "b": 3.735, "c": 9.614, "beta": 120.55}, "sites": [["Gd", "2a", 0, 0, 0], ["Gd", "2a", 0.1675, 0, 0.7516], ["Gd", "2a", 0.5544, 0, 0.374], ["Bi", "2a", 0.3813, 0, 0.6203], ["Bi", "2a", 0.7773, 0, 0.1812], ["O", "2a", 0.1714, 0, 0.5049], ["O", "2a", 0.1973, 0, 0.0166], ["O", "2a", 0.3558, 0, 0.3378], ["O", "2a", 0.3719, 0, 0.8584], ["O", "2a", 0.5814, 0, 0.6367], ["O", "2a", 0.6045, 0, 0.1678], ["O", "2a", 0.9485, 0, 0.1954], ["O", "2a", 0.9749, 0, 0.7411]], "relaxed_in": "r²SCAN", "starting_structure": "a calculated one from the Materials Project"}, "ground_state": {"method": "r²SCAN", "program": "dft", "energy_above_hull_meV_per_atom": 98, "magnetic_order": "antiferromagnetic"}, "notes_on_the_results": {"notes": ["In the calculated order, spins are opposed in half of the Gd2–Gd3 pairs at 3.66 Å and in all of the Gd1–Gd1 pairs at 3.73 Å. An element's sites are numbered as they come in the structure. The real crystal's pattern can be another.", "It isn't an altermagnet, since a translation takes one spin's atoms to the other's, which makes the two spins' bands the same at every k-point. None of the orders that were searched is one.", "The remaining notes are on the crystal's structure and ground state.", "In r²SCAN, a gap as narrow as this crystal's is often half the real one, or less."]}}